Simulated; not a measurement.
{"formula": "AuSnGeAs", "space_group": "R3m", "property": "relaxed structure and formation energy", "method": {"name": "r²SCAN+rVV10", "program": "dft"}, "notes": ["A learned potential took the relaxation's first steps, and DFT finished it. No distortion of lower symmetry was looked for, except any that an order of spins or orbitals brings, so the crystal may be unstable against one.", "The values with spin–orbit coupling rest on a further run, with no atom moved. All the others leave it out.", "The hull is built from a list of measured and predicted phases of these elements, in the same method. Most of those were relaxed by a learned potential and then loosely by DFT, which in a few left the potential's cell as it was.", "In our tests the cohesive energies of 22 transition metals missed by 0.4 eV per atom on average, and a compound carries its elements' errors in proportion.", "The states at the Fermi level are averaged over about 0.1 eV.", "Our list of phases has no other structure of this formula, so none was compared."], "structure": {"cell": {"a": 3.855, "c": 23.494}, "sites": [["Au", "3a", 0, 0, 0], ["Sn", "3a", 0, 0, 0.3967], ["Ge", "3a", 0, 0, 0.8955], ["As", "3a", 0, 0, 0.5139]], "relaxed_in": "r²SCAN+rVV10", "before_relaxation": {"source": "a calculated one from the Alexandria database", "space_group": "Cm", "cell": {"a": 6.85, "b": 3.86, "c": 8.329, "beta": 105.07}, "sites": [["Au", "2a", 0, 0, 0], ["Sn", "2a", 0.3903, 0, 0.1933], ["Ge", "2a", 0.8969, 0, 0.6883], ["As", "2a", 0.5203, 0, 0.5444]]}}, "values": {"formation_energy_eV_per_atom": 0.026, "energy_above_hull_meV_per_atom": 126, "cohesive_energy_eV_per_atom": 3.57, "band_gap_eV": 0.0, "states_at_fermi_level_per_eV_per_atom": 0.33, "unenhanced_sommerfeld_coefficient_mJ_per_K2_per_mol_of_atoms": 0.79, "density_g_per_cm3": 7.63, "volume_Å3_per_atom": 25.2, "magnetic_order": "none", "formation_energy_with_spin_orbit_eV_per_atom": 0.026, "band_gap_with_spin_orbit_eV": 0.0, "states_at_fermi_level_with_spin_orbit_per_eV_per_atom": 0.33, "dimensions_of_bonding": 3, "is_polar": true, "nearest_neighbours_Å": {"Au–Ge": 2.45, "Ge–As": 2.5, "Au–Sn": 2.68}, "neighbours": {"Au": "1 Ge at 2.45 Å and 3 Sn at 2.68 Å", "Sn": "3 Au at 2.68 Å and 1 As at 2.75 Å", "Ge": "1 Au at 2.45 Å and 3 As at 2.50 Å [GeAs₃, with angles of 101°]", "As": "3 Ge at 2.50 Å and 1 Sn at 2.75 Å [AsGe₃Sn tetrahedron, angles 101 to 117°]"}, "shortest_distances_of_other_pairs_Å": {"Au–Au": 3.85, "Sn–Sn": 3.85, "Ge–Ge": 3.85}, "lowest_mixture_of_other_formulas": [{"formula": "AuGeAs", "space_group": "Cc", "share_of_atoms": 0.485, "formation_energy_eV_per_atom": -0.113, "structure_is_from": "our own calculations"}, {"formula": "Au2Sn3", "space_group": "Pnma", "share_of_atoms": 0.221, "formation_energy_eV_per_atom": -0.125, "structure_is_from": "our own calculations"}, {"formula": "Sn4As3", "space_group": "R-3m", "share_of_atoms": 0.206, "formation_energy_eV_per_atom": -0.087, "structure_is_from": "the Materials Project"}, {"formula": "Ge", "share_of_atoms": 0.088}], "energy_above_that_mixture_meV_per_atom": 126}, "notes_on_the_results": {"notes": ["The crystal's relaxation began in space group Cm with 4 atoms in the primitive cell, and ended within 0.03 Å of the higher symmetry of space group R3m.", "Through its 3 As, Ge shares corners with 6 Ge (Ge–As–Ge 101°). That count leaves out Au and Sn.", "The formation energy is relative to fcc Au, grey Sn, diamond Ge and grey As.", "No moments survive from a start with parallel spins."], "on_the_method": {"known_error": "On compounds with a large volume per atom in our tests, it missed measured formation enthalpies by 0.06 eV per atom and volumes by 1.7% on average. Its competing phases and elements may have used any of our builds. Put on one zero, their energies agreed within 0.13 meV per atom in nine of ten, but about one magnetic run in fifty ended in another state."}}, "run_times": {"relaxation_and_ground_state": ["The learned potential PET-MAD, first guess at the structure, which DFT may not use (4 atoms): 14 s on 4 vCPUs (AMD EPYC).", "r²SCAN+rVV10 single point, 3 runs (4 atoms): from 8 s (100 k-points, spin-polarised) to 23 s (324 k-points, spin-polarised, light settings) on 4 vCPUs, summing to 45 s.", "r²SCAN+rVV10 relaxation, 2 runs (4 atoms): 14 s (400 k-points, 9 steps) and 57 s (2,268 k-points, 8 steps) on 16 vCPUs (AMD EPYC).", "r²SCAN+rVV10 single point with band energies (4 atoms, 500 k-points, bands at 574 k-points): 10 s on 16 vCPUs (AMD EPYC).", "r²SCAN+rVV10 single point with density of states (4 atoms, 1,575 k-points): 21 s on 16 vCPUs (AMD EPYC).", "r²SCAN+rVV10+SOC single point with density of states (4 atoms, 1,575 k-points): 85 s on 16 vCPUs (Intel Xeon).", "Together these used 54 vCPU-minutes."]}}